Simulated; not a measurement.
{"series": "Gases splitting across Si–O in amorphous Si₄O₅N₂", "what_changes": "the gas", "about": "These values are gathered from the members' own records, and the series may have further members that aren't given here. A pair of members is compared in the methods that have both. The methods disagree on it if two put it in opposite orders, each by more than any stated margin, and it's otherwise too close to tell if one is within that margin. Signs are counted likewise. A percentage is null where the mean size is within the margin. Agreement between methods doesn't show that they're right.", "quantities": [{"quantity": "the lowest top over the free gas, in eV", "methods_and_checks": ["Plane-wave PAW DFT in VASP 6.6.1, at Γ, in periodic amorphous cells with no surface, which a learned potential quenched or annealed and DFT relaxed. The learned potential PET-MAD searched the bonds, and r²SCAN+rVV10 repeated a few. The other methods are single points at its structures. A molecule H–Y splits across a bond M–X, to give M–Y and X–H. It reacts, with no second one to help it, and energies have no zero-point term. A top is a path's highest saddle, and its barrier counts from the lowest minimum found before it, inside the film. A lowest value is among the few bonds that DFT repeated, and a typical one is a mean over about three near the potential's median. Energies over the free gas include the strain of making room in a cell of fixed volume, which a surface would spare, and which can outweigh the bonds' own energies in a dense film or for a large molecule. At a metal, Y usually ends among several cations, of which M is only one and needn't be the nearest, so a film's different bonds can give much the same products. In a silicate X may have no second Si, so that the reaction there cuts no bridge between two Si. These reactions missed our thin check against measurements: the lowest energies of reaction were about 1.1 eV (530%) too low, the measured ones lay between our lowest and typical ones, and one of three orders was wrong. In small molecules all four functionals put such tops about 0.2 eV (15%) under CCSD(T)'s, so their agreement doesn't bound the error. A typical value is also unsure by about 0.2 eV (11 to 27%), from the choice of bonds. In films with a metal, a harder search moved values by up to 0.4 eV (about half their size), and a large molecule's typical ones by far more."], "members": [{"member": "H₂", "r²SCAN+rVV10": 1.34, "r²SCAN": 1.45, "rev-vdW-DF2": 1.45, "PBE0-D3(BJ)": 1.28}, {"member": "NH₃", "r²SCAN+rVV10": 0.22, "r²SCAN": 0.5, "rev-vdW-DF2": 0.43, "PBE0-D3(BJ)": 0.15}, {"member": "H₂O", "r²SCAN+rVV10": -0.06, "r²SCAN": 0.17, "rev-vdW-DF2": 0.17, "PBE0-D3(BJ)": -0.01}, {"member": "HF", "r²SCAN+rVV10": 0.1, "r²SCAN": 0.25, "rev-vdW-DF2": 0.13, "PBE0-D3(BJ)": 0.25}, {"member": "HCl", "r²SCAN+rVV10": 0.03, "r²SCAN": 0.34, "rev-vdW-DF2": 0.09, "PBE0-D3(BJ)": 0.08}, {"member": "HBr", "r²SCAN+rVV10": -0.08, "r²SCAN": 0.28, "rev-vdW-DF2": 0.0, "PBE0-D3(BJ)": -0.09}], "agreement": {"margin": 0.1, "all methods": {"on_each_member's_sign": {"agree": 2, "disagree": 0, "too_close_to_tell": 4}, "on_each_pair's_order": {"agree": 7, "disagree": 1, "too_close_to_tell": 7}}, "r²SCAN against r²SCAN+rVV10": {"on_each_member's_sign": {"agree": 2, "disagree": 0, "too_close_to_tell": 4}, "on_each_pair's_order": {"agree": 9, "disagree": 0, "too_close_to_tell": 6}, "mean_difference": 0.24, "mean_absolute_difference_as_percent_of_the_mean_size": 78.7, "mean_absolute_difference_in_changes_between_members_as_percent_of_their_mean_size": 22.2}, "rev-vdW-DF2 against r²SCAN+rVV10": {"on_each_member's_sign": {"agree": 2, "disagree": 0, "too_close_to_tell": 4}, "on_each_pair's_order": {"agree": 10, "disagree": 0, "too_close_to_tell": 5}, "mean_difference": 0.12, "mean_absolute_difference_as_percent_of_the_mean_size": 39.3, "mean_absolute_difference_in_changes_between_members_as_percent_of_their_mean_size": 18.5}, "PBE0-D3(BJ) against r²SCAN+rVV10": {"on_each_member's_sign": {"agree": 2, "disagree": 0, "too_close_to_tell": 4}, "on_each_pair's_order": {"agree": 10, "disagree": 0, "too_close_to_tell": 5}, "mean_difference": 0.0183, "mean_absolute_difference_as_percent_of_the_mean_size": 21.3, "mean_absolute_difference_in_changes_between_members_as_percent_of_their_mean_size": 18.6}}}, {"quantity": "the barrier at the bond with the lowest top, in eV", "methods_and_checks": ["Plane-wave PAW DFT in VASP 6.6.1, at Γ, in periodic amorphous cells with no surface, which a learned potential quenched or annealed and DFT relaxed. The learned potential PET-MAD searched the bonds, and r²SCAN+rVV10 repeated a few. The other methods are single points at its structures. A molecule H–Y splits across a bond M–X, to give M–Y and X–H. It reacts, with no second one to help it, and energies have no zero-point term. A top is a path's highest saddle, and its barrier counts from the lowest minimum found before it, inside the film. A lowest value is among the few bonds that DFT repeated, and a typical one is a mean over about three near the potential's median. Energies over the free gas include the strain of making room in a cell of fixed volume, which a surface would spare, and which can outweigh the bonds' own energies in a dense film or for a large molecule. At a metal, Y usually ends among several cations, of which M is only one and needn't be the nearest, so a film's different bonds can give much the same products. In a silicate X may have no second Si, so that the reaction there cuts no bridge between two Si. These reactions missed our thin check against measurements: the lowest energies of reaction were about 1.1 eV (530%) too low, the measured ones lay between our lowest and typical ones, and one of three orders was wrong. In small molecules all four functionals put such tops about 0.2 eV (15%) under CCSD(T)'s, so their agreement doesn't bound the error. A typical value is also unsure by about 0.2 eV (11 to 27%), from the choice of bonds. In films with a metal, a harder search moved values by up to 0.4 eV (about half their size), and a large molecule's typical ones by far more."], "members": [{"member": "H₂", "r²SCAN+rVV10": 1.03, "r²SCAN": 1.02, "rev-vdW-DF2": 1.06, "PBE0-D3(BJ)": 1.01}, {"member": "NH₃", "r²SCAN+rVV10": 0.59, "r²SCAN": 0.59, "rev-vdW-DF2": 0.54, "PBE0-D3(BJ)": 0.62}, {"member": "H₂O", "r²SCAN+rVV10": 0.26, "r²SCAN": 0.25, "rev-vdW-DF2": 0.22, "PBE0-D3(BJ)": 0.27}, {"member": "HF", "r²SCAN+rVV10": 0.64, "r²SCAN": 0.65, "rev-vdW-DF2": 0.59, "PBE0-D3(BJ)": 0.71}, {"member": "HCl", "r²SCAN+rVV10": 0.52, "r²SCAN": 0.53, "rev-vdW-DF2": 0.54, "PBE0-D3(BJ)": 0.55}, {"member": "HBr", "r²SCAN+rVV10": 0.35, "r²SCAN": 0.36, "rev-vdW-DF2": 0.38, "PBE0-D3(BJ)": 0.36}], "agreement": {"margin": 0.1, "all methods": {"on_each_member's_sign": {"agree": 6, "disagree": 0}, "on_each_pair's_order": {"agree": 11, "disagree": 0, "too_close_to_tell": 4}}, "r²SCAN against r²SCAN+rVV10": {"on_each_member's_sign": {"agree": 6, "disagree": 0}, "on_each_pair's_order": {"agree": 12, "disagree": 0, "too_close_to_tell": 3}, "mean_difference": 0.00167, "mean_absolute_difference_as_percent_of_the_mean_size": 1.5, "mean_absolute_difference_in_changes_between_members_as_percent_of_their_mean_size": 3.5}, "rev-vdW-DF2 against r²SCAN+rVV10": {"on_each_member's_sign": {"agree": 6, "disagree": 0}, "on_each_pair's_order": {"agree": 11, "disagree": 0, "too_close_to_tell": 4}, "mean_difference": -0.01, "mean_absolute_difference_as_percent_of_the_mean_size": 6.5, "mean_absolute_difference_in_changes_between_members_as_percent_of_their_mean_size": 14.6}, "PBE0-D3(BJ) against r²SCAN+rVV10": {"on_each_member's_sign": {"agree": 6, "disagree": 0}, "on_each_pair's_order": {"agree": 12, "disagree": 0, "too_close_to_tell": 3}, "mean_difference": 0.0217, "mean_absolute_difference_as_percent_of_the_mean_size": 5.0, "mean_absolute_difference_in_changes_between_members_as_percent_of_their_mean_size": 11.1}}}, {"quantity": "the lowest energy of reaction, in eV", "methods_and_checks": ["Plane-wave PAW DFT in VASP 6.6.1, at Γ, in periodic amorphous cells with no surface, which a learned potential quenched or annealed and DFT relaxed. The learned potential PET-MAD searched the bonds, and r²SCAN+rVV10 repeated a few. The other methods are single points at its structures. A molecule H–Y splits across a bond M–X, to give M–Y and X–H. It reacts, with no second one to help it, and energies have no zero-point term. A top is a path's highest saddle, and its barrier counts from the lowest minimum found before it, inside the film. A lowest value is among the few bonds that DFT repeated, and a typical one is a mean over about three near the potential's median. Energies over the free gas include the strain of making room in a cell of fixed volume, which a surface would spare, and which can outweigh the bonds' own energies in a dense film or for a large molecule. At a metal, Y usually ends among several cations, of which M is only one and needn't be the nearest, so a film's different bonds can give much the same products. In a silicate X may have no second Si, so that the reaction there cuts no bridge between two Si. These reactions missed our thin check against measurements: the lowest energies of reaction were about 1.1 eV (530%) too low, the measured ones lay between our lowest and typical ones, and one of three orders was wrong. In small molecules all four functionals put such tops about 0.2 eV (15%) under CCSD(T)'s, so their agreement doesn't bound the error. A typical value is also unsure by about 0.2 eV (11 to 27%), from the choice of bonds. In films with a metal, a harder search moved values by up to 0.4 eV (about half their size), and a large molecule's typical ones by far more."], "members": [{"member": "H₂", "r²SCAN+rVV10": -0.19, "r²SCAN": -0.08, "rev-vdW-DF2": -0.06, "PBE0-D3(BJ)": -0.34}, {"member": "NH₃", "r²SCAN+rVV10": -0.66, "r²SCAN": -0.38, "rev-vdW-DF2": -0.42, "PBE0-D3(BJ)": -0.76}, {"member": "H₂O", "r²SCAN+rVV10": -1.21, "r²SCAN": -0.97, "rev-vdW-DF2": -0.96, "PBE0-D3(BJ)": -1.16}, {"member": "HF", "note": "M and X stay bonded.", "r²SCAN+rVV10": -1.6, "r²SCAN": -1.43, "rev-vdW-DF2": -1.28, "PBE0-D3(BJ)": -1.49}, {"member": "HCl", "r²SCAN+rVV10": -0.56, "r²SCAN": -0.24, "rev-vdW-DF2": -0.48, "PBE0-D3(BJ)": -0.51}, {"member": "HBr", "r²SCAN+rVV10": -0.47, "r²SCAN": -0.1, "rev-vdW-DF2": -0.43, "PBE0-D3(BJ)": -0.49}], "agreement": {"margin": 0.1, "all methods": {"on_each_member's_sign": {"agree": 4, "disagree": 0, "too_close_to_tell": 2}, "on_each_pair's_order": {"agree": 11, "disagree": 0, "too_close_to_tell": 4}}, "r²SCAN against r²SCAN+rVV10": {"on_each_member's_sign": {"agree": 4, "disagree": 0, "too_close_to_tell": 2}, "on_each_pair's_order": {"agree": 12, "disagree": 0, "too_close_to_tell": 3}, "mean_difference": 0.248, "mean_absolute_difference_as_percent_of_the_mean_size": 31.8, "mean_absolute_difference_in_changes_between_members_as_percent_of_their_mean_size": 19.1}, "rev-vdW-DF2 against r²SCAN+rVV10": {"on_each_member's_sign": {"agree": 5, "disagree": 0, "too_close_to_tell": 1}, "on_each_pair's_order": {"agree": 12, "disagree": 0, "too_close_to_tell": 3}, "mean_difference": 0.177, "mean_absolute_difference_as_percent_of_the_mean_size": 22.6, "mean_absolute_difference_in_changes_between_members_as_percent_of_their_mean_size": 21.6}, "PBE0-D3(BJ) against r²SCAN+rVV10": {"on_each_member's_sign": {"agree": 6, "disagree": 0}, "on_each_pair's_order": {"agree": 13, "disagree": 0, "too_close_to_tell": 2}, "mean_difference": -0.01, "mean_absolute_difference_as_percent_of_the_mean_size": 10.2, "mean_absolute_difference_in_changes_between_members_as_percent_of_their_mean_size": 19.4}}}, {"quantity": "a typical top over the free gas, in eV", "methods_and_checks": ["Plane-wave PAW DFT in VASP 6.6.1, at Γ, in periodic amorphous cells with no surface, which a learned potential quenched or annealed and DFT relaxed. The learned potential PET-MAD searched the bonds, and r²SCAN+rVV10 repeated a few. The other methods are single points at its structures. A molecule H–Y splits across a bond M–X, to give M–Y and X–H. It reacts, with no second one to help it, and energies have no zero-point term. A top is a path's highest saddle, and its barrier counts from the lowest minimum found before it, inside the film. A lowest value is among the few bonds that DFT repeated, and a typical one is a mean over about three near the potential's median. Energies over the free gas include the strain of making room in a cell of fixed volume, which a surface would spare, and which can outweigh the bonds' own energies in a dense film or for a large molecule. At a metal, Y usually ends among several cations, of which M is only one and needn't be the nearest, so a film's different bonds can give much the same products. In a silicate X may have no second Si, so that the reaction there cuts no bridge between two Si. These reactions missed our thin check against measurements: the lowest energies of reaction were about 1.1 eV (530%) too low, the measured ones lay between our lowest and typical ones, and one of three orders was wrong. In small molecules all four functionals put such tops about 0.2 eV (15%) under CCSD(T)'s, so their agreement doesn't bound the error. A typical value is also unsure by about 0.2 eV (11 to 27%), from the choice of bonds. In films with a metal, a harder search moved values by up to 0.4 eV (about half their size), and a large molecule's typical ones by far more."], "members": [{"member": "H₂", "note": "It's over 3 bonds. M and X stay bonded at 1 of them.", "r²SCAN+rVV10": 2.65, "r²SCAN": 2.76, "rev-vdW-DF2": 2.57, "PBE0-D3(BJ)": 2.57}, {"member": "NH₃", "note": "It's over 3 bonds. M and X stay bonded at 2 of them.", "r²SCAN+rVV10": 2.25, "r²SCAN": 2.53, "rev-vdW-DF2": 2.29, "PBE0-D3(BJ)": 2.2}, {"member": "H₂O", "note": "It's over 3 bonds. M and X stay bonded at 1 of them. A doubt at one of them: The path's own end is only 0.05 eV under its top, so the way on to the products' lowest form may pass higher.", "r²SCAN+rVV10": 1.58, "r²SCAN": 1.81, "rev-vdW-DF2": 1.61, "PBE0-D3(BJ)": 1.67}, {"member": "HF", "note": "It's over 3 bonds. M and X stay bonded at 1 of them. A doubt at one of them: The path's own end is only 0.18 eV under its top, so the way on to the products' lowest form may pass higher. A doubt at one of them: The path's stretches weren't all joined by saddles' own descents, so it may have a further hump.", "r²SCAN+rVV10": 1.03, "r²SCAN": 1.21, "rev-vdW-DF2": 1.03, "PBE0-D3(BJ)": 1.2}, {"member": "HCl", "note": "It's over 3 bonds. The potential found a path of this reaction's own at only 15 of 24 random bonds. M and X stay bonded at 1 of them. A doubt at one of them: The path's stretches weren't all joined by saddles' own descents, so it may have a further hump.", "r²SCAN+rVV10": 1.66, "r²SCAN": 1.99, "rev-vdW-DF2": 1.65, "PBE0-D3(BJ)": 1.65}, {"member": "HBr", "note": "It's over 3 bonds. M and X stay bonded at 2 of them.", "r²SCAN+rVV10": 2.21, "r²SCAN": 2.61, "rev-vdW-DF2": 2.19, "PBE0-D3(BJ)": 2.14}], "agreement": {"margin": 0.1, "all methods": {"on_each_member's_sign": {"agree": 6, "disagree": 0}, "on_each_pair's_order": {"agree": 13, "disagree": 0, "too_close_to_tell": 2}}, "r²SCAN against r²SCAN+rVV10": {"on_each_member's_sign": {"agree": 6, "disagree": 0}, "on_each_pair's_order": {"agree": 13, "disagree": 0, "too_close_to_tell": 2}, "mean_difference": 0.255, "mean_absolute_difference_as_percent_of_the_mean_size": 13.4, "mean_absolute_difference_in_changes_between_members_as_percent_of_their_mean_size": 18.3}, "rev-vdW-DF2 against r²SCAN+rVV10": {"on_each_member's_sign": {"agree": 6, "disagree": 0}, "on_each_pair's_order": {"agree": 13, "disagree": 0, "too_close_to_tell": 2}, "mean_difference": -0.00667, "mean_absolute_difference_as_percent_of_the_mean_size": 1.6, "mean_absolute_difference_in_changes_between_members_as_percent_of_their_mean_size": 7.1}, "PBE0-D3(BJ) against r²SCAN+rVV10": {"on_each_member's_sign": {"agree": 6, "disagree": 0}, "on_each_pair's_order": {"agree": 13, "disagree": 0, "too_close_to_tell": 2}, "mean_difference": 0.00833, "mean_absolute_difference_as_percent_of_the_mean_size": 4.1, "mean_absolute_difference_in_changes_between_members_as_percent_of_their_mean_size": 16.6}}}, {"quantity": "a typical barrier, in eV", "methods_and_checks": ["Plane-wave PAW DFT in VASP 6.6.1, at Γ, in periodic amorphous cells with no surface, which a learned potential quenched or annealed and DFT relaxed. The learned potential PET-MAD searched the bonds, and r²SCAN+rVV10 repeated a few. The other methods are single points at its structures. A molecule H–Y splits across a bond M–X, to give M–Y and X–H. It reacts, with no second one to help it, and energies have no zero-point term. A top is a path's highest saddle, and its barrier counts from the lowest minimum found before it, inside the film. A lowest value is among the few bonds that DFT repeated, and a typical one is a mean over about three near the potential's median. Energies over the free gas include the strain of making room in a cell of fixed volume, which a surface would spare, and which can outweigh the bonds' own energies in a dense film or for a large molecule. At a metal, Y usually ends among several cations, of which M is only one and needn't be the nearest, so a film's different bonds can give much the same products. In a silicate X may have no second Si, so that the reaction there cuts no bridge between two Si. These reactions missed our thin check against measurements: the lowest energies of reaction were about 1.1 eV (530%) too low, the measured ones lay between our lowest and typical ones, and one of three orders was wrong. In small molecules all four functionals put such tops about 0.2 eV (15%) under CCSD(T)'s, so their agreement doesn't bound the error. A typical value is also unsure by about 0.2 eV (11 to 27%), from the choice of bonds. In films with a metal, a harder search moved values by up to 0.4 eV (about half their size), and a large molecule's typical ones by far more."], "members": [{"member": "H₂", "note": "It's over 3 bonds. M and X stay bonded at 1 of them.", "r²SCAN+rVV10": 2.68, "r²SCAN": 2.68, "rev-vdW-DF2": 2.58, "PBE0-D3(BJ)": 2.62}, {"member": "NH₃", "note": "It's over 3 bonds. M and X stay bonded at 2 of them.", "r²SCAN+rVV10": 2.39, "r²SCAN": 2.39, "rev-vdW-DF2": 2.33, "PBE0-D3(BJ)": 2.36}, {"member": "H₂O", "note": "It's over 3 bonds. M and X stay bonded at 1 of them. A doubt at one of them: The path's own end is only 0.05 eV under its top, so the way on to the products' lowest form may pass higher.", "r²SCAN+rVV10": 2.0, "r²SCAN": 1.99, "rev-vdW-DF2": 1.9, "PBE0-D3(BJ)": 1.99}, {"member": "HF", "note": "It's over 3 bonds. M and X stay bonded at 1 of them. A doubt at one of them: The path's own end is only 0.18 eV under its top, so the way on to the products' lowest form may pass higher. A doubt at one of them: The path's stretches weren't all joined by saddles' own descents, so it may have a further hump.", "r²SCAN+rVV10": 1.49, "r²SCAN": 1.51, "rev-vdW-DF2": 1.39, "PBE0-D3(BJ)": 1.54}, {"member": "HCl", "note": "It's over 3 bonds. The potential found a path of this reaction's own at only 15 of 24 random bonds. M and X stay bonded at 1 of them. A doubt at one of them: The path's stretches weren't all joined by saddles' own descents, so it may have a further hump.", "r²SCAN+rVV10": 1.32, "r²SCAN": 1.34, "rev-vdW-DF2": 1.21, "PBE0-D3(BJ)": 1.32}, {"member": "HBr", "note": "It's over 3 bonds. M and X stay bonded at 2 of them.", "r²SCAN+rVV10": 0.87, "r²SCAN": 0.88, "rev-vdW-DF2": 0.81, "PBE0-D3(BJ)": 0.88}], "agreement": {"margin": 0.1, "all methods": {"on_each_member's_sign": {"agree": 6, "disagree": 0}, "on_each_pair's_order": {"agree": 15, "disagree": 0}}, "r²SCAN against r²SCAN+rVV10": {"on_each_member's_sign": {"agree": 6, "disagree": 0}, "on_each_pair's_order": {"agree": 15, "disagree": 0}, "mean_difference": 0.00667, "mean_absolute_difference_as_percent_of_the_mean_size": 0.6, "mean_absolute_difference_in_changes_between_members_as_percent_of_their_mean_size": 1.7}, "rev-vdW-DF2 against r²SCAN+rVV10": {"on_each_member's_sign": {"agree": 6, "disagree": 0}, "on_each_pair's_order": {"agree": 15, "disagree": 0}, "mean_difference": -0.0883, "mean_absolute_difference_as_percent_of_the_mean_size": 4.9, "mean_absolute_difference_in_changes_between_members_as_percent_of_their_mean_size": 2.9}, "PBE0-D3(BJ) against r²SCAN+rVV10": {"on_each_member's_sign": {"agree": 6, "disagree": 0}, "on_each_pair's_order": {"agree": 15, "disagree": 0}, "mean_difference": -0.00667, "mean_absolute_difference_as_percent_of_the_mean_size": 1.5, "mean_absolute_difference_in_changes_between_members_as_percent_of_their_mean_size": 5.3}}}, {"quantity": "a typical energy of reaction, in eV", "methods_and_checks": ["Plane-wave PAW DFT in VASP 6.6.1, at Γ, in periodic amorphous cells with no surface, which a learned potential quenched or annealed and DFT relaxed. The learned potential PET-MAD searched the bonds, and r²SCAN+rVV10 repeated a few. The other methods are single points at its structures. A molecule H–Y splits across a bond M–X, to give M–Y and X–H. It reacts, with no second one to help it, and energies have no zero-point term. A top is a path's highest saddle, and its barrier counts from the lowest minimum found before it, inside the film. A lowest value is among the few bonds that DFT repeated, and a typical one is a mean over about three near the potential's median. Energies over the free gas include the strain of making room in a cell of fixed volume, which a surface would spare, and which can outweigh the bonds' own energies in a dense film or for a large molecule. At a metal, Y usually ends among several cations, of which M is only one and needn't be the nearest, so a film's different bonds can give much the same products. In a silicate X may have no second Si, so that the reaction there cuts no bridge between two Si. These reactions missed our thin check against measurements: the lowest energies of reaction were about 1.1 eV (530%) too low, the measured ones lay between our lowest and typical ones, and one of three orders was wrong. In small molecules all four functionals put such tops about 0.2 eV (15%) under CCSD(T)'s, so their agreement doesn't bound the error. A typical value is also unsure by about 0.2 eV (11 to 27%), from the choice of bonds. In films with a metal, a harder search moved values by up to 0.4 eV (about half their size), and a large molecule's typical ones by far more."], "members": [{"member": "H₂", "note": "It's over 3 bonds. M and X stay bonded at 1 of them.", "r²SCAN+rVV10": 2.04, "r²SCAN": 2.15, "rev-vdW-DF2": 1.93, "PBE0-D3(BJ)": 1.95}, {"member": "NH₃", "note": "It's over 3 bonds. M and X stay bonded at 2 of them.", "r²SCAN+rVV10": 1.56, "r²SCAN": 1.83, "rev-vdW-DF2": 1.6, "PBE0-D3(BJ)": 1.49}, {"member": "H₂O", "note": "It's over 3 bonds. M and X stay bonded at 1 of them.", "r²SCAN+rVV10": 0.91, "r²SCAN": 1.13, "rev-vdW-DF2": 0.95, "PBE0-D3(BJ)": 0.99}, {"member": "HF", "note": "It's over 3 bonds. M and X stay bonded at 1 of them.", "r²SCAN+rVV10": 0.3, "r²SCAN": 0.48, "rev-vdW-DF2": 0.42, "PBE0-D3(BJ)": 0.44}, {"member": "HCl", "note": "It's over 3 bonds. The potential found a path of this reaction's own at only 15 of 24 random bonds. M and X stay bonded at 1 of them.", "r²SCAN+rVV10": 1.3, "r²SCAN": 1.63, "rev-vdW-DF2": 1.3, "PBE0-D3(BJ)": 1.28}, {"member": "HBr", "note": "It's over 3 bonds. M and X stay bonded at 2 of them.", "r²SCAN+rVV10": 1.68, "r²SCAN": 2.08, "rev-vdW-DF2": 1.64, "PBE0-D3(BJ)": 1.58}], "agreement": {"margin": 0.1, "all methods": {"on_each_member's_sign": {"agree": 6, "disagree": 0}, "on_each_pair's_order": {"agree": 13, "disagree": 0, "too_close_to_tell": 2}}, "r²SCAN against r²SCAN+rVV10": {"on_each_member's_sign": {"agree": 6, "disagree": 0}, "on_each_pair's_order": {"agree": 14, "disagree": 0, "too_close_to_tell": 1}, "mean_difference": 0.252, "mean_absolute_difference_as_percent_of_the_mean_size": 19.4, "mean_absolute_difference_in_changes_between_members_as_percent_of_their_mean_size": 17.3}, "rev-vdW-DF2 against r²SCAN+rVV10": {"on_each_member's_sign": {"agree": 6, "disagree": 0}, "on_each_pair's_order": {"agree": 14, "disagree": 0, "too_close_to_tell": 1}, "mean_difference": 0.00833, "mean_absolute_difference_as_percent_of_the_mean_size": 4.5, "mean_absolute_difference_in_changes_between_members_as_percent_of_their_mean_size": 12.7}, "PBE0-D3(BJ) against r²SCAN+rVV10": {"on_each_member's_sign": {"agree": 6, "disagree": 0}, "on_each_pair's_order": {"agree": 14, "disagree": 0, "too_close_to_tell": 1}, "mean_difference": -0.01, "mean_absolute_difference_as_percent_of_the_mean_size": 6.4, "mean_absolute_difference_in_changes_between_members_as_percent_of_their_mean_size": 15.6}}}]}